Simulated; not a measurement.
{"formula": "C6H6CoNO3P", "space_group": "P-1", "property": "refractive index and optical absorption", "method": {"name": "r²SCAN+rVV10 by independent particles, moved to HSE06's gap, without excitons, local fields, phonons or spin–orbit coupling", "program": "dft", "known_error": "We have no test on magnets, and in our tests on 54 other crystals with direct gaps over 1.2 eV, it missed the refractive index measured below the gap by 3% on average."}, "notes": ["The onsets share the error of HSE06's gap. In our tests on 44 magnetic insulators of 3d metals, HSE06 missed the measured gap, mostly an edge of absorption, by 0.7 eV on average, and was usually too wide.", "Coordinates of k are in the reciprocal axes of the conventional cell.", "The remaining notes are on the crystal's structure and ground state.", "Without a U, the gap in r²SCAN+rVV10 of a compound with moments on an open d shell can be several times too narrow.", "r²SCAN+rVV10 can choose the wrong magnetic order, or give one to a crystal that really has none."], "caution": "Some of these results are doubtful; see the notes after them.", "values": {"refractive_index_at_long_wavelengths": 1.73, "electronic_permittivity": 3.0, "refractive_index_at_589_nm": 1.76, "refractive_index_at_589_nm_by_polarisation": {"at 36° from c": 1.58, "at 48° from a": 1.79, "at 33° from b": 1.9}, "birefringence_at_long_wavelengths": 0.285, "birefringence_at_589_nm": 0.316, "abbe_number": 33, "onset_of_direct_absorption_at_1_per_μm_eV": 4.05, "onset_above_band_gap_eV": 0.09, "onset_of_direct_absorption_at_10_per_μm_eV": 4.19, "direct_absorption_at_589_nm_per_μm": 0, "efficiency_of_an_ideal_solar_cell_0.5_μm_thick_by_direct_absorption_percent": 0.0}, "structure": {"cell": {"a": 5.015, "b": 8.492, "c": 8.586, "alpha": 75.67, "beta": 86.26, "gamma": 84.32}, "sites": [["N", "2i", 0.1079, 0.3551, 0.2767], ["H", "2i", 0.2056, 0.6949, 0.5545], ["H", "2i", 0.194, 0.0951, 0.9861], ["H", "2i", 0.2023, 0.712, 0.0118], ["H", "2i", 0.4048, 0.4255, 0.1051], ["H", "2i", 0.4315, 0.4133, 0.6301], ["H", "2i", 0.4844, 0.1605, 0.868], ["Co", "2i", 0.2848, 0.1287, 0.3442], ["C", "2i", 0.1217, 0.6006, 0.6493], ["C", "2i", 0.1074, 0.6268, 0.1105], ["C", "2i", 0.1339, 0.3269, 0.8161], ["C", "2i", 0.2197, 0.468, 0.1599], ["C", "2i", 0.2463, 0.4446, 0.692], ["C", "2i", 0.2668, 0.1584, 0.8664], ["P", "2i", 0.2188, 0.037, 0.725], ["O", "2i", 0.0823, 0.9743, 0.2799], ["O", "2i", 0.3438, 0.1283, 0.5647], ["O", "2i", 0.3759, 0.8701, 0.7839]], "relaxed_in": "r²SCAN+rVV10", "starting_structure": "a measured one from the Crystallography Open Database"}, "ground_state": {"method": "r²SCAN+rVV10", "program": "dft", "energy_above_hull_meV_per_atom": 157, "magnetic_order": "antiferromagnetic"}, "notes_on_the_results": {"notes": ["Every transition is moved up by 2.07 eV, which makes the least direct gap 4.05 eV, as in HSE06. The band gap in HSE06 is 3.96 eV, and without phonons nothing is absorbed between the two.", "The transition across r²SCAN+rVV10's least direct gap, at the zone-boundary point k = (0, 0.5, 0), is weak: its Kane energy 2|p|²/m is 0.10 eV, as a mean over polarisations. No transition at that point up to 3.0 eV higher has a mean Kane energy of 1 eV.", "Some polarisation reaches 1 per μm at 4.05 eV, and at 4.45 eV all of them do, a spread of 0.40 eV. The first polarisation lies at 34° from b and the last at 41° from c, 64° apart.", "Up to 11 eV, the mean ε₂, smoothed, has peaks of 0.71 at 4.2 eV, 0.49 at 5.0 eV and 3.8 at 7.3 eV.", "The shift exceeds the gap that it corrects, so the strength of the absorption near the edge is uncertain. Where that absorption is strong, the index is uncertain too, even at long wavelengths. In a magnet one shift for all transitions is crude, and those within an ion's own shell, which colour many such crystals, are missing. Local fields would lower the index and the absorption most for light polarised perpendicular to its layers. In our tests on four layered semiconductors, that index less the one within the layers was 0.2 to 0.6 too high, so a large birefringence may be half the real one, and a small one many times too small or of the wrong sign."]}, "run_times": {"this_property": ["HSE06 single point with band energies (36 atoms, 24 k-points, bands at 4 k-points, spin-polarised): 2.5 min on 16 vCPUs (AMD EPYC).", "r²SCAN+rVV10 single point with independent-particle optics, 2 runs (36 atoms, 120 k-points, spin-polarised): 2.9 min (1 k-point for the optics, 57 empty bands) and 22 min (97 empty bands) on 16 vCPUs (AMD EPYC).", "Together these used 7.4 vCPU-hours."]}}